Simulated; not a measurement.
{"formula": "Cd3Tl2Sb3", "space_group": "C2/m", "property": "relaxed structure and formation energy", "method": {"name": "r²SCAN+rVV10", "program": "our DFT code", "known_error": "On compounds with a large volume per atom in our tests, it missed measured formation enthalpies by 0.06 eV per atom and volumes by 1.7% on average. Its competing phases and elements may have used one too. Put on one zero, their energies agreed within 0.13 meV per atom in nine of ten, but about one magnetic run in fifty ended in another state."}, "notes": ["A learned potential took the relaxation's first steps, and DFT finished it. No distortion of lower symmetry was looked for, except any that an order of spins or orbitals brings, so the crystal may be unstable against one.", "The values with spin–orbit coupling rest on a further run, with no atom moved. All the others leave it out. In our tests on six compounds, our DFT code and VASP differed by 0.01 eV per atom on average in the coupling's effect on the formation energy.", "The hull is built from a list of measured and predicted phases of these elements, in the same method. Most of those were relaxed by a learned potential and then loosely by DFT, which in a few left the potential's cell as it was.", "Without spin–orbit coupling, which lowers free atoms of Tl, Pb, Bi and Po, the cohesive energy is too high.", "A label such as Cd1 counts that element's sites, in the structure's order.", "The formation energy is relative to hcp Cd, hcp Tl and rhombohedral Sb.", "Our list of phases has no other structure of this formula, so none was compared.", "Its band edges weren't searched for again with spin–orbit coupling, so its gap with that may be too wide. Its two gaps alone don't show whether spin–orbit coupling has inverted the bands.", "With spin–orbit coupling a gap in r²SCAN+rVV10 is usually too narrow, unless the bands are inverted, so it needn't be nearer the real one than the gap without."], "caution": "Some of these results are doubtful; see the notes after them.", "structure": {"cell": {"a": 17.326, "b": 4.898, "c": 11.945, "beta": 112.95}, "sites": [["Cd", "4i", 0.0542, 0, 0.2746], ["Cd", "4i", 0.366, 0, 0.3383], ["Cd", "4i", 0.3948, 0, 0.9283], ["Tl", "4i", 0.1791, 0, 0.891], ["Tl", "4i", 0.3111, 0, 0.6077], ["Sb", "4i", 0.0876, 0, 0.5299], ["Sb", "4i", 0.19, 0, 0.1862], ["Sb", "4i", 0.4661, 0, 0.186]], "relaxed_in": "r²SCAN+rVV10", "before_relaxation": {"source": "a calculated one from the Materials Project", "space_group": "C2/m", "cell": {"a": 17.479, "b": 4.947, "c": 12.015, "beta": 112.83}, "sites": [["Cd", "4i", 0.0547, 0, 0.274], ["Cd", "4i", 0.3669, 0, 0.3396], ["Cd", "4i", 0.3933, 0, 0.9292], ["Tl", "4i", 0.1767, 0, 0.8884], ["Tl", "4i", 0.3113, 0, 0.6111], ["Sb", "4i", 0.0871, 0, 0.5294], ["Sb", "4i", 0.1908, 0, 0.1857], ["Sb", "4i", 0.4672, 0, 0.1865]]}}, "values": {"formation_energy_eV_per_atom": -0.1, "energy_above_hull_meV_per_atom": 0, "cohesive_energy_eV_per_atom": 2.24, "band_gap_eV": 0.27, "gap_is_direct": false, "least_direct_gap_eV": 0.41, "density_g_per_cm3": 7.91, "volume_Å3_per_atom": 29.17, "magnetic_order": "none", "formation_energy_with_spin_orbit_eV_per_atom": -0.077, "band_gap_with_spin_orbit_eV": 0.09, "least_direct_gap_with_spin_orbit_eV": 0.27, "dimensions_of_bonding": 3, "is_polar": false, "nearest_neighbours_Å": {"Sb–Sb": 2.83, "Cd–Sb": 2.84, "Cd–Tl": 3.3, "Tl–Sb": 3.37}, "neighbours": {"Cd1": "4 Sb (2 at 2.86, 1 at 2.87 and 1 at 2.93 Å) and 3 Tl (2 at 3.30 and 1 at 3.75 Å)", "Cd2": "4 Sb (2 at 2.85, 1 at 2.88 and 1 at 2.96 Å) and 3 Tl (2 at 3.53 and 1 at 3.69 Å)", "Cd3": "4 Sb (1 at 2.84, 2 at 2.91 and 1 at 3.20 Å), 1 Cd at 3.37 Å and 2 Tl at 3.53 and 3.59 Å", "Tl1": "5 Sb (2 at 3.37, 1 at 3.46 and 2 at 3.69 Å), 6 Cd at 3.53 to 3.80 Å and 2 Tl at 3.72 Å", "Tl2": "4 Cd (2 at 3.30, 1 at 3.53 and 1 at 3.69 Å), 6 Sb at 3.48 to 3.75 Å and 2 Tl at 3.59 Å", "Sb1": "1 Sb at 2.83 Å, 3 Cd (2 at 2.85 and 1 at 2.87 Å) and 1 Tl at 3.61 Å", "Sb2": "4 Cd (1 at 2.88, 2 at 2.91 and 1 at 2.93 Å) and 5 Tl (1 at 3.46, 2 at 3.48 and 2 at 3.69 Å)", "Sb3": "5 Cd at 2.84 to 3.20 Å and 3 Tl (2 at 3.37 and 1 at 3.68 Å)"}, "lowest_mixture_of_other_formulas": [{"formula": "CdTlSb", "space_group": "Pnma", "share_of_atoms": 0.75, "formation_energy_eV_per_atom": -0.106, "structure_is_from": "the Materials Project"}, {"formula": "CdSb", "space_group": "Pbca", "share_of_atoms": 0.25, "formation_energy_eV_per_atom": -0.082, "structure_is_from": "the Materials Project"}], "energy_above_that_mixture_meV_per_atom": 0}, "notes_on_the_results": {"notes": ["With a gap as narrow as this crystal's, r²SCAN+rVV10 can put the wrong valley lowest, as it does in Ge.", "The relaxed crystal is itself among the listed phases, one from the Materials Project, and the Materials Project or the COD lists a sample in its space group.", "No moments survive from a start with parallel spins.", "The band gap is indirect, from the zone-boundary point k = (1, 0, −0.5) to a point near k = (0.03, 0, 0.16). The least direct gap lies at a point near k = (0.14, 0, 0.13). Here k is in the reciprocal axes of the conventional cell.", "In r²SCAN+rVV10, a gap as narrow as this crystal's is often half the real one, or less."]}, "run_times": {"relaxation_and_ground_state": ["Our DFT code, r²SCAN+rVV10 single point, 2 runs (16 atoms): 10 s (128 k-points) and 12 s (24 k-points, spin-polarised) on 16 vCPUs (AMD EPYC).", "Our DFT code, r²SCAN+rVV10 single point (16 atoms, 30 k-points): 17 s on 4 vCPUs (AMD EPYC).", "Our DFT code, r²SCAN+rVV10 relaxation, 2 runs (16 atoms): 29 s (48 k-points, 8 steps) and 38 s (108 k-points, 5 steps) on 16 vCPUs (AMD EPYC).", "Our DFT code, r²SCAN+rVV10 single point with band energies, 3 runs (16 atoms, 60 k-points): from 18 s (bands at 48 k-points) to 27 s (bands at 106 k-points) on 16 vCPUs (AMD EPYC), summing to 68 s.", "Our DFT code, r²SCAN+rVV10+SOC single point with band energies (16 atoms, 30 k-points, bands at 14 k-points): 45 s on 16 vCPUs (AMD EPYC).", "Together these used 55 vCPU-minutes."]}}